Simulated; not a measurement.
{"step": "PH2* → PH* + H*", "face": "NiSi(010)", "about": "Part of a network of reactions for the thermal atomic layer deposition of NiSi on itself. The slab was cut from the crystal at rev-vdW-DF2's lattice (a = 5.156, b = 3.364, c = 5.600 Å), and is 6.7 Å thick, with its lowest 40% of atoms held and Ni and Si outermost. In rev-vdW-DF2 its surface energy is 16% above that of the lowest face that was tried, (111), at chemical potentials midway between those of the film's equilibria with its two neighbouring solids. In rev-vdW-DF2's tests of this slab with Cl, CO and an adatom, a finer k-mesh than the energies' moved an energy of adsorption by up to 0.01 eV (0.9%), a wider cell (where the site was the same) by 0.05 eV (3.9%), and more held layers by 0.03 eV (2.3%), where the percentages are of those energies' mean size. Large adsorbates in the wide cell also shift the top atoms sideways, by up to 0.5 Å, which those tests don't cover. ", "method": "Plane-wave PAW DFT in our DFT code. rev-vdW-DF2 made the structures and vibrations, from starts that learned potentials proposed, and r²SCAN+rVV10, optB88-vdW and RPBE are single points on those structures. optB88-vdW is close kin to rev-vdW-DF2, so their agreement shows little, and RPBE has no dispersion, so it binds large fragments too weakly. A star marks what is adsorbed. Each fragment is alone in its cell on a clean face, where a film that grows is crowded and rough. Energies are electronic, with no zero-point energy unless they say so. The slab is Ni40Si40, with its lowest 32 atoms held, in a cell of 1.16 nm² by 22.5 Å, with a dipole correction. Its k-mesh is 2×2 shifted for structures and 3×3 shifted for energies, which are extrapolated from a Gaussian smearing of 0.2 eV. Each energy had a search for lower electronic states. rev-vdW-DF2's also tested for a magnet, and the other methods have spin only where it found one. Wavenumbers are with the slab held still, so by the reduced mass the stretch of a bond to one of its atoms is too low, by up to about half where that atom is much the lighter. Reactants and products are each at their lowest found, and apart, from runs that aren't among those timed here. Atoms count as bonded within 1.22 times the sum of their covalent radii plus 0.1 Å, and hollows of different stacking aren't told apart.", "search": "The learned potential PET-MAD began 18 scans and 40 guesses with the bonds half made, and refined the lowest, which it also tried at 24 other places. Another learned potential climbed from 32 copies of the lowest tops. DFT tried 2 of the lowest paths, and a lower one may exist. Moves between sites and conformers are taken to be faster than the step. One calculator jumped between all these structures, which is the likely cause of any warning on its trajectory's energy.", "known_errors": ["Against 15 barriers of small molecules on Ru, Rh, Ir and NiAl, derived from measurements (three are those of functionals that match molecular beams, one of them RPBE), the mean absolute error was 0.41 eV (46% of the mean size) in rev-vdW-DF2, 0.50 (55%) in r²SCAN+rVV10, 0.35 (39%) in optB88-vdW and 0.16 (18%) in RPBE. On average rev-vdW-DF2 put the 7 from the gas 0.56 eV (77%) too low, the 5 splittings on the surface 0.29 eV (31%) too low and the 3 recombinations 0.28 eV (22%) too high. In rev-vdW-DF2, 29 differences between them of over 0.2 eV (0.87 on average) were 58% off, and 86% had the right sign. So rev-vdW-DF2 missed our pass mark (0.2 eV and 25%, with differences under 50% off and 85% right in sign). RPBE met it. Trends between faces are barely tested. No measured case had a halogen, a precursor or a large ligand, or was on Mo or a silicide.", "A random 162 steps were searched again on PET-MAD alone, about three times as hard and from another seed. In rev-vdW-DF2 its top was over 0.1 eV lower (about 14% of a typical barrier) in 24, and that much higher in 11. Only 10 of the lower ones were converged saddles that lead to the products, and those were at most 0.5 eV lower.", "As a test of the program alone, VASP made r²SCAN+rVV10 single points on the same structures for 1099 steps of smaller fragments without spin. Its barriers differed from our DFT code's by a mean 0.004 eV (0.6% of their mean size), and by at most 0.03."], "outcome": "The top is a saddle that was converged on DFT's forces, with a negative curvature along its mode. DFT relaxations from its two sides gave the structures before and after it. Those could stop at 0.05 eV/Å, so either may be a shelf and no true minimum.", "top_above_the_reactants_eV": {"rev-vdW-DF2": 0.17, "r²SCAN+rVV10": 0.08, "optB88-vdW": 0.25, "RPBE": 0.21, "range": "0.17 eV, 96% of their mean size (0.17 eV without RPBE)"}, "reaction_energy_eV": {"rev-vdW-DF2": -0.59, "r²SCAN+rVV10": -0.81, "optB88-vdW": -0.57, "RPBE": -0.55, "range": "0.26 eV, 41% of their mean size (0.24 eV without RPBE)", "signs": "agree"}, "rates": {"about": "By transition-state theory, at kT/h over the highest in free energy of the top and the two sides, with no tunnelling, diffusion or count of equivalent paths. Where two fragments meet, a constant is per site, and is to be multiplied by both coverages. The adsorbate's atoms vibrate harmonically on a rigid slab, with imaginary modes and those under 50 cm⁻¹ raised to that, which understates the entropy of what is loosely bound.", "°C": [200, 300, 400], "forward": {"rev-vdW-DF2_zero_point_change_to_the_top_eV": -0.1, "rev-vdW-DF2_prefactor_over_the_top_at_300_°C_per_s": "4.7e+12", "log10_rate_constant_per_s": {"rev-vdW-DF2": [11.8, 12.0, 12.2], "r²SCAN+rVV10": [12.8, 12.8, 12.8], "optB88-vdW": [11.0, 11.3, 11.6], "RPBE": [11.4, 11.6, 11.8], "range": [1.8, 1.5, 1.2], "range_without_RPBE": [1.8, 1.5, 1.2]}}, "backward": {"rev-vdW-DF2_zero_point_change_to_the_top_eV": -0.05, "rev-vdW-DF2_prefactor_over_the_top_at_300_°C_per_s": "6.1e+12", "log10_rate_constant_per_s": {"rev-vdW-DF2": [5.2, 6.6, 7.5], "r²SCAN+rVV10": [3.9, 5.5, 6.6], "optB88-vdW": [4.6, 6.1, 7.1], "RPBE": [5.2, 6.6, 7.5], "range": [1.3, 1.1, 0.9], "range_without_RPBE": [1.3, 1.1, 0.9]}}}, "in_rev-vdW-DF2": {"apart": {"PH2*": "P to 1 Ni and 1 Si", "H*": "H to 1 Si", "PH*": "P to 1 Ni and 2 Si"}, "along_the_path": {"before": {"eV_against_the_top_on_the_structures_mesh": -0.02, "parting_P1–H2_Å": 1.56, "bonded": "P to 1 Ni and 2 Si; H to 1 Ni"}, "top": {"eV_against_the_top_on_the_structures_mesh": 0.0, "parting_P1–H2_Å": 1.73, "bonded": "P to 1 Ni and 2 Si; H to 1 Ni"}, "after": {"eV_against_the_top_on_the_structures_mesh": -0.25, "parting_P1–H2_Å": 2.5, "bonded": "P to 1 Ni and 2 Si; H to 2 Ni"}}, "at_the_top": {"bonds_to_the_slab_Å": {"P1–Si(s)": [2.25, 2.28], "P1–Ni(s)": [2.31], "H2–Ni(s)": [1.61]}, "own_bonds_Å": {"P1–H2": 1.73, "P1–H3": 1.43}, "bader_charge_e": -0.78, "bader_charges_e": {"P1": -0.26, "H2": -0.13, "H3": -0.4}, "work_function_eV": {"clean": 5.01, "with_it": 4.66}, "d_band_centre_of_the_bonded_atoms_when_clean_eV": -1.77, "largest_move_of_a_slab_atom_Å": 0.13, "wavenumbers_cm-1": "347i 241 265 336 531 603 661 1411 2232", "structure_Å": "P1 0.00 0.00 1.31; H2 -1.27 1.14 1.06; H3 -0.07 0.01 2.74; Si(s) 1.62 0.95 0.01; Si(s) -0.50 -1.79 0.05; Ni(s) -1.93 0.08 0.04"}}, "run_times": ["a search for a fragment's poses with the learned potential PET-MAD (83 atoms): 99 s on 16 vCPUs (Intel Xeon).", "a search for a step's saddles with the learned potential PET-MAD (83 atoms): 639 s on 16 vCPUs (AMD EPYC).", "rev-vdW-DF2 search for a saddle and its ends in our DFT code, with the learned potential PET-MAD choosing the steps (83 atoms): 1,056 s on 16 vCPUs (Intel Xeon).", "rev-vdW-DF2 relaxation of a slab in our DFT code (80 atoms): 40 s on 16 vCPUs (Intel Xeon).", "rev-vdW-DF2 single point on a slab in our DFT code, with a search for lower electronic states, 3 runs (80 to 83 atoms): 25 to 501 s each on 16 vCPUs (AMD EPYC, Intel Xeon).", "r²SCAN+rVV10 single point on a slab in our DFT code, with a search for lower electronic states, 2 runs (80 to 83 atoms): 243 to 304 s each on 16 vCPUs (Intel Xeon).", "optB88-vdW single point on a slab in our DFT code, with a search for lower electronic states, 2 runs (80 to 83 atoms): 48 to 49 s each on 16 vCPUs (AMD EPYC, Intel Xeon).", "RPBE single point on a slab in our DFT code, with a search for lower electronic states, 2 runs (80 to 83 atoms): 28 to 51 s each on 16 vCPUs (AMD EPYC).", "searches for saddles and their ends with a learned potential, and not DFT (83 atoms): 16 s on one shared H100.", "rev-vdW-DF2 force constants of an adsorbate by finite differences in our DFT code (83 atoms): 197 s on 16 vCPUs (AMD EPYC)."]}